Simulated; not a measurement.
{"formula": "Fr2SnAs2S6", "space_group": "P-3m1", "property": "electric field gradients and quadrupole couplings", "method": {"name": "r²SCAN+rVV10", "program": "dft", "known_error": "In our tests on 74 crystals, 83 quadrupole couplings of various elements lay typically 10% from the measured ones, and within 25% four times in five, though small ones can be far off."}, "notes": ["The gradients are for atoms at rest. Vzz is the tensor's principal value of largest size. A coupling is the size of eQVzz/h, for the isotope's tabulated quadrupole moment Q (Stone, IAEA, INDC(NDS)-0833, 2021).", "Spin–orbit coupling is left out, which can move the gradients at and beside Sn. In our tests it moved some heavy elements' by next to nothing, and Bi's in Bi₂Se₃ by over half.", "We haven't compared a gradient at Fr with measurement, so the known error doesn't cover it.", "The remaining notes are on the crystal's structure and ground state.", "Nearly all the compounds of Fr from which the hull is built are copies of like elements' compounds, so a missing competing phase is likelier than usual."], "caution": "Some of these results are doubtful; see the notes after them.", "values": {"sites": {"Fr": {"Vzz_1e21_V_per_m2": -2.73, "asymmetry": 0.0}, "Sn": {"Vzz_1e21_V_per_m2": -1.52, "asymmetry": 0.0}, "As": {"Vzz_1e21_V_per_m2": -20.7, "asymmetry": 0.0, "Vzz_axis": "along c", "isotope": "75As", "quadrupole_coupling_size_MHz": 156, "highest_NQR_line_MHz": 77.9}, "S": {"Vzz_1e21_V_per_m2": -15.8, "asymmetry": 0.97, "isotope": "33S", "quadrupole_coupling_size_MHz": 26.5, "highest_NQR_line_MHz": 15.2}}}, "structure": {"cell": {"a": 6.795, "c": 7.975}, "sites": [["Fr", "2d", "1/3", "2/3", 0.3933], ["Sn", "1a", 0, 0, 0], ["As", "2d", "1/3", "2/3", 0.932], ["S", "6i", 0.1677, 0.8323, 0.7912]], "relaxed_in": "r²SCAN+rVV10", "starting_structure": "a guess, made by putting other elements into another crystal's structure, with its cell estimated from like compounds, by learned potentials and a fit to DFT's volumes"}, "ground_state": {"method": "r²SCAN+rVV10", "program": "dft", "energy_above_hull_meV_per_atom": 0, "magnetic_order": "none"}, "notes_on_the_results": {"notes": ["By Löwdin's projections, As's p orbital along the axis of Vzz holds 1.19 electrons, and the two across it 0.82 each on average. These counts move charge from anions to cations, so they compare only between sites with like neighbours, and to about 0.03 electron. In our tests such counts followed large changes of a gradient, but not always those of about 10%.", "Where the asymmetry is near 1, Vzz's sign and axis say little.", "The remaining notes are on the crystal's structure and ground state.", "At its size, the gap in r²SCAN+rVV10 is typically 20 to 40% too narrow, by our tests, and can be under half the real one."]}, "run_times": {"this_property": ["r²SCAN+rVV10 single point with electric field gradients (11 atoms, 144 k-points): 27 s on 4 vCPUs (Intel Xeon).", "r²SCAN+rVV10 single point (11 atoms, 144 k-points): 29 s on 4 vCPUs (Intel Xeon).", "Together these used 3.7 vCPU-minutes."]}}